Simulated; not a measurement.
{"material": "Ni(111) on Hf-ended SrHfO₃(010) (orthorhombic perovskite structure)", "family": "metal films on oxides and halides", "design": {"metal": "Ni(111)", "substrate": "SrHfO3(010):Hf"}, "interface": "Ni(111) on Hf-ended SrHfO₃(010) (orthorhombic perovskite structure)", "metal_structure": "fcc", "model": "A clean film on a clean face, at 0 K. It is strained to a common cell with at least six of its atoms to a layer, and never to a smaller one or a multiple of that, even where the two lattices match, so it usually meets the face at many different sites. The work of adhesion is the work to part them, or twice the metal's surface energy if that is less. The contact angle follows from it by the Young–Dupré equation.", "method": "r²SCAN+rVV10 with PAW at 450 eV, in the DFT code. The learned potential PET-MAD searched for the face's reconstruction and the film's placing, and DFT relaxed the lowest that it found, with the ceramic's lower half held and the film's outer layers rigid. There is no dipole correction. Each material's crystal and surface energy, and an insulator's band edges, were calculated once beforehand, and aren't among this design's timed runs.", "check_against_measurements": {"summary": "The work of adhesion was compared with published wetting, mostly read at second hand (Harding 1970, Ogino 1973, Li 1992, Gladkikh 2015, and others). Nearly all is of liquid drops, whose works were divided by 0.78, the median ratio of the liquids' measured tensions to the calculated surface energies. On 46 pairs, changes were 0.73 J/m² off, against 0.84 for predicting none, but changes of substrate alone were no better than predicting none, and Fe, Co and Ni on silica came out about 1 J/m² too low. So the least change is supported only for a change of metal. A single contact angle, fitted to all pairs, does better, at 0.60. Pairs that reacted in the laboratory were left out, though some are allowed here, such as Ti on MgO. The angle was not scored, and the height and the barrier are unchecked. Three pairs that were found later, on Y₂O₃ and BaTiO₃, were missed by 0.4 to 0.6 J/m², and leave those figures nearly as they are. Only 16 of the listed crystals were compared, so the rest are unchecked, as are films of Sb, Bi and compounds.", "properties": {"work of adhesion": {"bar": "missed, with an error in a change of 0.73 J/m² where at most 0.45 was allowed, and 73% of signs right where 80% were needed", "least_change_taken_as_resolved": "0.8 J/m²"}}, "failed": {"a work of adhesion's change between two substrates": "an error in a change of 0.68 J/m², against a bar of 0.45 and 0.60 for predicting no change"}}, "warnings": ["This face's ending names its highest atoms, or an ionic crystal's highest cation, which needn't make up its whole outer plane.", "The pair was screened for reactions by a potential with no spin, which can miss this metal's."], "work_of_adhesion_J_per_m2": 1.57, "work_to_part_J_per_m2": 1.57, "work_to_part_before_sides_relax_J_per_m2": 2.04, "work_to_part_by_PET_MAD_J_per_m2": 1.13, "contact_angle_degrees": 111, "metal_surface_energy_J_per_m2": 2.47, "ceramic_surface_energy_mean_of_both_faces_J_per_m2": 1.52, "first_layer_above_highest_ceramic_atom_angstrom": 2.04, "first_layer_to_nearest_ceramic_atom": {"Ni–Sr": {"least_angstrom": 4.26, "mean_angstrom": 4.73}, "Ni–O": {"least_angstrom": 1.97, "mean_angstrom": 2.65}, "Ni–Hf": {"least_angstrom": 2.63, "mean_angstrom": 3.04}}, "in_the_top_angstrom_of_a_cell_of_the_bare_face": "4 O and 2 Hf", "area_angstrom2": 99.8, "film_principal_strains": [-0.0016, -0.0395], "angle_as_laid_between_film_shortest_in_plane_bond_and_face_shortest_repeat_degrees": 14.0, "k_mesh": [3, 2, 1], "electron_barrier_with_HSE06_edges_eV": 2.74, "ceramic_HSE06_gap_on_its_mesh_eV": 5.88, "barrier_range_over_the_middle_atoms_eV": 0.34, "barrier_definition": "The bulk's HSE06 conduction edge, lined up on the electrostatic potential at the slab's middle atoms, less the slab's r²SCAN+rVV10 Fermi level. The range is the span of those atoms' line-ups. That span is between single sites of a thin, relaxed slab, and isn't the mean's error. In 173 test designs the innermost atoms alone moved the mean by at most about 0.25 eV.", "bulk_HSE06_and_r2SCAN_edges_seconds_on_16_CPUs": 79, "crystals": ["SrHfO₃ is indexed in Pnma, with a = 5.781 Å, b = 8.139 Å, c = 5.754 Å, as DFT relaxed it. It started from the Materials Project's entry mp-3378, which PET-MAD relaxed first."], "structure_relaxed_by_PET_MAD": {"cell_angstrom": [[5.754, 5.781, 0.0], [-11.507, 5.781, 0.0], [0.0, 0.0, 25.545]], "elements": ["Sr", "Sr", "Sr", "Sr", "Sr", "Sr", "O", "O", "O", "O", "O", "O", "O", "O", "O", "O", "O", "O", "Hf", "Hf", "Hf", "Hf", "Hf", "Hf", "O", "O", "O", "O", "O", "O", "Sr", "Sr", "Sr", "Sr", "Sr", "Sr", "O", "O", "O", "O", "O", "O", "O", "O", "O", "O", "O", "O", "Hf", "Hf", "Hf", "Hf", "Hf", "Hf", "O", "O", "O", "O", "O", "O", "Ni", "Ni", "Ni", "Ni", "Ni", "Ni", "Ni", "Ni", "Ni", "Ni", "Ni", "Ni", "Ni", "Ni", "Ni", "Ni", "Ni", "Ni", "Ni", "Ni", "Ni", "Ni", "Ni", "Ni", "Ni", "Ni", "Ni", "Ni", "Ni", "Ni", "Ni", "Ni", "Ni", "Ni", "Ni", "Ni", "Ni", "Ni", "Ni", "Ni", "Ni", "Ni", "Ni", "Ni", "Ni", "Ni", "Ni", "Ni", "Ni", "Ni", "Ni", "Ni", "Ni", "Ni", "Ni", "Ni", "Ni", "Ni", "Ni", "Ni", "Ni", "Ni", "Ni", "Ni", "Ni", "Ni", "Ni", "Ni", "Ni", "Ni", "Ni", "Ni", "Ni", "Ni", "Ni", "Ni", "Ni", "Ni", "Ni", "Ni"], "positions_angstrom": [[-5.853, 11.34, 5.641], [-0.099, 5.559, 5.641], [-5.853, 5.559, 5.641], [-2.777, 8.449, 5.642], [-8.531, 8.449, 5.642], [-2.777, 2.668, 5.642], [-0.382, 8.822, 5.5], [-6.136, 8.822, 5.5], [-0.382, 3.041, 5.5], [-2.494, 5.931, 5.5], [-8.248, 5.931, 5.5], [3.26, 5.931, 5.5], [-4.088, 9.878, 7.228], [1.665, 4.096, 7.228], [-4.088, 4.096, 7.228], [-4.542, 6.987, 7.228], [-10.296, 6.987, 7.228], [1.212, 6.987, 7.228], [-2.884, 5.756, 7.483], [-8.638, 5.756, 7.483], [2.87, 5.756, 7.483], [-5.747, 8.646, 7.483], [0.007, 2.865, 7.483], [0.007, 8.646, 7.483], [-7.004, 4.524, 7.822], [-7.004, 10.305, 7.822], [-1.251, 4.524, 7.822], [-1.626, 7.414, 7.822], [-7.38, 7.414, 7.822], [-1.626, 1.633, 7.822], [-2.842, 8.791, 9.597], [2.903, 3.004, 9.569], [-2.865, 3.006, 9.659], [-0.017, 5.897, 9.647], [-5.77, 5.907, 9.572], [-0.029, 0.109, 9.598], [-9.064, 5.736, 9.563], [2.458, 5.706, 9.577], [-3.301, 5.74, 9.604], [-5.318, 8.606, 9.56], [0.436, 2.812, 9.609], [-5.343, 2.84, 9.576], [-1.517, 7.313, 11.178], [-7.252, 7.299, 11.11], [-1.482, 1.503, 11.185], [-7.088, 4.428, 11.12], [4.344, 4.39, 11.114], [-1.37, 4.409, 11.22], [-5.817, 8.702, 11.53], [-0.032, 2.904, 11.595], [-5.798, 2.923, 11.573], [-2.844, 5.82, 11.593], [-8.56, 5.803, 11.527], [2.923, 5.801, 11.566], [-4.464, 7.144, 11.938], [1.433, 1.379, 11.986], [1.349, 7.144, 11.782], [-4.227, 10.039, 11.794], [1.425, 4.355, 11.938], [-4.115, 4.152, 11.864], [0.922, 4.795, 13.775], [0.263, 2.553, 14.197], [-0.845, 6.581, 14.026], [-1.434, 4.262, 13.986], [3.755, 7.725, 13.967], [3.204, 5.418, 14.166], [-3.121, 5.986, 14.198], [-3.762, 3.743, 13.72], [1.438, 7.16, 13.714], [-4.802, 7.642, 13.816], [-5.478, 5.416, 14.079], [-0.275, 8.896, 14.188], [-6.584, 9.465, 14.084], [-7.187, 7.151, 13.996], [-1.996, 10.619, 14.044], [-2.52, 8.303, 14.039], [-8.864, 8.915, 14.054], [-9.57, 6.674, 13.851], [-4.284, 10.043, 13.712], [-6.055, 11.788, 14.068], [1.83, 5.888, 15.986], [1.298, 3.574, 16.05], [0.146, 7.566, 16.059], [-0.424, 5.255, 15.963], [-1.049, 2.969, 16.064], [4.155, 6.455, 16.067], [-2.152, 7.022, 16.076], [-2.734, 4.673, 16.052], [2.397, 8.186, 15.868], [-3.913, 8.768, 15.928], [-4.482, 6.458, 16.064], [-5.021, 4.134, 16.056], [-5.605, 10.474, 16.021], [-6.177, 8.149, 15.997], [-6.786, 5.854, 16.041], [-1.616, 9.333, 16.087], [-7.91, 9.891, 16.091], [-8.5, 7.585, 16.003], [-3.347, 11.077, 15.927], [-10.79, 7.0, 16.073], [2.844, 6.858, 18.044], [2.269, 4.546, 18.044], [1.118, 8.593, 18.044], [0.543, 6.28, 18.044], [-0.032, 3.968, 18.044], [-0.608, 1.656, 18.044], [-1.183, 8.015, 18.044], [-1.759, 5.702, 18.044], [-2.334, 3.39, 18.044], [-2.909, 9.749, 18.044], [-3.485, 7.437, 18.044], [-4.06, 5.124, 18.044], [-4.636, 11.483, 18.044], [-5.211, 9.171, 18.044], [-5.786, 6.858, 18.044], [-6.362, 4.546, 18.044], [-6.937, 10.905, 18.044], [-7.512, 8.593, 18.044], [-8.088, 6.28, 18.044], [-9.814, 8.015, 18.044], [0.926, 4.932, 20.045], [0.351, 2.619, 20.045], [-0.8, 6.666, 20.045], [-1.375, 4.353, 20.045], [3.803, 7.822, 20.045], [3.228, 5.51, 20.045], [-3.101, 6.088, 20.045], [-3.677, 3.775, 20.045], [1.502, 7.244, 20.045], [-4.827, 7.822, 20.045], [-5.403, 5.51, 20.045], [-0.224, 8.978, 20.045], [-6.553, 9.556, 20.045], [-7.129, 7.244, 20.045], [-1.95, 10.713, 20.045], [-2.526, 8.4, 20.045], [-8.855, 8.978, 20.045], [-9.43, 6.666, 20.045], [-4.252, 10.134, 20.045], [-5.978, 11.869, 20.045]]}, "structure_relaxed_by_DFT": {"cell_angstrom": [[5.754, 5.781, 0.0], [-11.507, 5.781, 0.0], [0.0, 0.0, 25.545]], "elements": ["Sr", "Sr", "Sr", "Sr", "Sr", "Sr", "O", "O", "O", "O", "O", "O", "O", "O", "O", "O", "O", "O", "Hf", "Hf", "Hf", "Hf", "Hf", "Hf", "O", "O", "O", "O", "O", "O", "Sr", "Sr", "Sr", "Sr", "Sr", "Sr", "O", "O", "O", "O", "O", "O", "O", "O", "O", "O", "O", "O", "Hf", "Hf", "Hf", "Hf", "Hf", "Hf", "O", "O", "O", "O", "O", "O", "Ni", "Ni", "Ni", "Ni", "Ni", "Ni", "Ni", "Ni", "Ni", "Ni", "Ni", "Ni", "Ni", "Ni", "Ni", "Ni", "Ni", "Ni", "Ni", "Ni", "Ni", "Ni", "Ni", "Ni", "Ni", "Ni", "Ni", "Ni", "Ni", "Ni", "Ni", "Ni", "Ni", "Ni", "Ni", "Ni", "Ni", "Ni", "Ni", "Ni", "Ni", "Ni", "Ni", "Ni", "Ni", "Ni", "Ni", "Ni", "Ni", "Ni", "Ni", "Ni", "Ni", "Ni", "Ni", "Ni", "Ni", "Ni", "Ni", "Ni", "Ni", "Ni", "Ni", "Ni", "Ni", "Ni", "Ni", "Ni", "Ni", "Ni", "Ni", "Ni", "Ni", "Ni", "Ni", "Ni", "Ni", "Ni", "Ni", "Ni"], "positions_angstrom": [[-5.853, 11.34, 5.641], [-0.099, 5.559, 5.641], [-5.853, 5.559, 5.641], [-2.777, 8.449, 5.642], [-8.531, 8.449, 5.642], [-2.777, 2.668, 5.642], [-0.382, 8.822, 5.5], [-6.136, 8.822, 5.5], [-0.382, 3.041, 5.5], [-2.494, 5.931, 5.5], [-8.248, 5.931, 5.5], [3.26, 5.931, 5.5], [-4.088, 9.878, 7.228], [1.665, 4.096, 7.228], [-4.088, 4.096, 7.228], [-4.542, 6.987, 7.228], [-10.296, 6.987, 7.228], [1.212, 6.987, 7.228], [-2.884, 5.756, 7.483], [-8.638, 5.756, 7.483], [2.87, 5.756, 7.483], [-5.747, 8.646, 7.483], [0.007, 2.865, 7.483], [0.007, 8.646, 7.483], [-7.004, 4.524, 7.822], [-7.004, 10.305, 7.822], [-1.251, 4.524, 7.822], [-1.626, 7.414, 7.822], [-7.38, 7.414, 7.822], [-1.626, 1.633, 7.822], [-2.838, 8.783, 9.582], [2.896, 3.0, 9.567], [-2.86, 3.01, 9.657], [-0.03, 5.896, 9.646], [-5.77, 5.912, 9.572], [-0.036, 0.124, 9.58], [-9.073, 5.76, 9.55], [2.442, 5.72, 9.568], [-3.288, 5.732, 9.598], [-5.309, 8.59, 9.55], [0.42, 2.834, 9.6], [-5.334, 2.834, 9.567], [-1.516, 7.308, 11.186], [-7.256, 7.303, 11.155], [-1.494, 1.514, 11.199], [-7.101, 4.419, 11.088], [4.356, 4.405, 11.066], [-1.367, 4.411, 11.327], [-5.808, 8.728, 11.5], [-0.005, 2.887, 11.579], [-5.785, 2.925, 11.551], [-2.875, 5.836, 11.582], [-8.574, 5.784, 11.499], [2.91, 5.797, 11.545], [-4.471, 7.153, 11.907], [1.413, 1.352, 11.941], [1.345, 7.137, 11.767], [-4.232, 10.043, 11.771], [1.486, 4.295, 11.906], [-4.148, 4.181, 11.836], [0.923, 4.827, 13.791], [0.266, 2.564, 14.19], [-0.847, 6.612, 14.012], [-1.424, 4.298, 13.913], [3.759, 7.756, 13.966], [3.206, 5.449, 14.159], [-3.122, 6.018, 14.193], [-3.759, 3.762, 13.749], [1.444, 7.182, 13.756], [-4.814, 7.68, 13.847], [-5.463, 5.437, 14.044], [-0.285, 8.918, 14.164], [-6.596, 9.494, 14.083], [-7.182, 7.181, 13.958], [-1.992, 10.642, 14.06], [-2.538, 8.334, 14.035], [-8.886, 8.941, 14.003], [-9.548, 6.682, 13.877], [-4.288, 10.064, 13.741], [-6.045, 11.81, 14.048], [1.844, 5.88, 15.997], [1.292, 3.568, 16.046], [0.153, 7.578, 16.04], [-0.423, 5.276, 15.946], [-1.039, 2.984, 16.052], [4.165, 6.458, 16.065], [-2.153, 7.03, 16.077], [-2.732, 4.685, 16.029], [2.42, 8.187, 15.902], [-3.898, 8.766, 15.946], [-4.476, 6.451, 16.059], [-5.023, 4.132, 16.044], [-5.596, 10.483, 16.013], [-6.176, 8.164, 15.992], [-6.771, 5.869, 16.031], [-1.604, 9.34, 16.085], [-7.915, 9.906, 16.078], [-8.494, 7.604, 15.977], [-3.33, 11.081, 15.953], [-10.786, 7.005, 16.067], [2.843, 6.858, 18.05], [2.268, 4.546, 18.05], [1.117, 8.592, 18.05], [0.542, 6.28, 18.05], [-0.033, 3.968, 18.05], [-0.609, 1.655, 18.05], [-1.184, 8.014, 18.05], [-1.76, 5.702, 18.05], [-2.335, 3.389, 18.05], [-2.91, 9.749, 18.05], [-3.486, 7.436, 18.05], [-4.061, 5.124, 18.05], [-4.636, 11.483, 18.05], [-5.212, 9.17, 18.05], [-5.787, 6.858, 18.05], [-6.362, 4.546, 18.05], [-6.938, 10.905, 18.05], [-7.513, 8.592, 18.05], [-8.089, 6.28, 18.05], [-9.815, 8.014, 18.05], [0.926, 4.931, 20.051], [0.35, 2.619, 20.051], [-0.801, 6.665, 20.051], [-1.376, 4.353, 20.051], [3.802, 7.822, 20.051], [3.227, 5.509, 20.051], [-3.102, 6.087, 20.051], [-3.678, 3.775, 20.051], [1.501, 7.244, 20.051], [-4.828, 7.822, 20.051], [-5.404, 5.509, 20.051], [-0.225, 8.978, 20.051], [-6.554, 9.556, 20.051], [-7.13, 7.244, 20.051], [-1.951, 10.712, 20.051], [-2.527, 8.4, 20.051], [-8.856, 8.978, 20.051], [-9.431, 6.665, 20.051], [-4.253, 10.134, 20.051], [-5.979, 11.868, 20.051]]}, "run_times": ["search of a film's placings with PET-MAD (140 atoms): 137 s on 16 vCPUs (AMD EPYC).", "r²SCAN+rVV10 relaxation of a slab (140 atoms): 424 s on 60 vCPUs (AMD EPYC).", "r²SCAN+rVV10 relaxation of a slab, 4 runs (60 to 80 atoms): 114 to 864 s each on 16 vCPUs (AMD EPYC, Intel Xeon).", "r²SCAN+rVV10 levels of a slab (140 atoms): 138 s on 60 vCPUs (AMD EPYC)."]}